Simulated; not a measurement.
{"formula": "ZrRhPd", "space_group": "Cmmm", "property": "electric field gradients and quadrupole couplings", "method": {"name": "r²SCAN", "program": "our DFT code", "known_error": "In our tests on 74 crystals, 83 quadrupole couplings of various elements lay typically 10% from the measured ones, and within 25% four times in five, though small ones can be far off."}, "notes": ["The gradients are for atoms at rest. Vzz is the tensor's principal value of largest size. A coupling is the size of eQVzz/h, for the isotope's tabulated quadrupole moment Q (Stone, IAEA, INDC(NDS)-0833, 2021). A site's number counts its element's sites in the structure's order."], "caution": "Some of these results are doubtful; see the notes after them.", "values": {"sites": {"Zr": {"Vzz_1e21_V_per_m2": -2.29, "asymmetry": 0.94, "isotope": "91Zr", "quadrupole_coupling_size_MHz": 9.74, "highest_NQR_line_MHz": 2.6}, "Rh": {"Vzz_1e21_V_per_m2": -7.68, "asymmetry": 0.47}, "Pd1": {"Vzz_1e21_V_per_m2": -7.34, "asymmetry": 0.25, "Vzz_axis": "along c", "isotope": "105Pd", "quadrupole_coupling_size_MHz": 117, "highest_NQR_line_MHz": 34.7}, "Pd2": {"Vzz_1e21_V_per_m2": -9.08, "asymmetry": 0.08, "Vzz_axis": "along a", "isotope": "105Pd", "quadrupole_coupling_size_MHz": 145, "highest_NQR_line_MHz": 43.4}}}, "structure": {"cell": {"a": 4.01, "b": 12.913, "c": 3.782}, "sites": [["Zr", "4i", 0, 0.3449, 0], ["Rh", "4j", 0, 0.1665, 0.5], ["Pd", "2a", 0, 0, 0], ["Pd", "2c", 0.5, 0, 0.5]], "relaxed_in": "r²SCAN", "starting_structure": "a calculated one from the Alexandria database"}, "ground_state": {"method": "r²SCAN", "program": "our DFT code", "energy_above_hull_meV_per_atom": 27, "magnetic_order": "none"}, "notes_on_the_results": {"notes": ["By Löwdin's projections, Pd1's d orbitals hold 9.28 electrons, and dxy + dx²−y² − (dxz + dyz)/2 − dz² is −0.06, with z along the axis of Vzz; Pd2's d orbitals hold 9.26 electrons, and dxy + dx²−y² − (dxz + dyz)/2 − dz² is −0.05, with z along the axis of Vzz. These counts move charge from anions to cations, so they compare only between sites with like neighbours, and to about 0.03 electron. A positive imbalance makes Vzz more positive, but uneven p orbitals, which aren't counted, often outweigh it.", "The gradient at Pd1 and Pd2 is what is left of large parts that cancel. In our repeats of gradients over 0.3 × 10²¹ V/m² that passed our other checks, our DFT code's and VASP's sizes differed by over a quarter at 3 of 36 sites of Pd and 12 of 55 of Pt.", "At Zr and Rh, a coarser mesh of k-points may change the gradient by up to a quarter, or by 0.04 × 10²¹ V/m² where it is small.", "Where the asymmetry is near 1, Vzz's sign and axis say little."]}, "run_times": {"this_property": ["Our DFT code, r²SCAN single point with electric field gradients (6 atoms, 4,200 k-points): 21 s on 16 vCPUs (AMD EPYC).", "Our DFT code, r²SCAN single point with electric field gradients (6 atoms, 1,944 k-points): 33 s on 4 vCPUs (AMD EPYC).", "Our DFT code, r²SCAN single point (6 atoms, 864 k-points): 31 s on 4 vCPUs (AMD EPYC).", "Together these used 9.9 vCPU-minutes."]}}